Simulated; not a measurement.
{"formula": "RbTl2HgBr5", "space_group": "I4/mcm", "property": "electric field gradients and quadrupole couplings", "method": {"name": "r²SCAN+rVV10", "program": "dft", "known_error": "These runs use's own PAW data, which differ from the ground state's."}, "notes": ["The gradients are for atoms at rest. Vzz is the tensor's principal value of largest size. A coupling is the size of eQVzz/h, for the isotope's tabulated quadrupole moment Q (Stone, IAEA, INDC(NDS)-0833, 2021). A site's number counts its element's sites in the structure's order.", "Spin–orbit coupling is left out, which can move the gradients at and beside Tl and Hg. In our tests it moved some heavy elements' by next to nothing, and Bi's in Bi₂Se₃ by over half.", "We haven't compared a gradient at Tl and Hg with measurement, so the known error doesn't cover it.", "The remaining notes are on the crystal's structure and ground state.", "Without spin–orbit coupling, the gap in r²SCAN+rVV10 of a halide of Tl or Pb is typically about 10% too narrow.", "With spin–orbit coupling a gap in r²SCAN+rVV10 is usually too narrow, so it needn't be nearer the real one than the gap without."], "structure": {"cell": {"a": 8.533, "c": 16.045}, "sites": [["Rb", "4a", 0, 0, 0.25], ["Tl", "8h", 0.1487, 0.6487, 0], ["Hg", "4b", 0, 0.5, 0.25], ["Br", "4c", 0, 0, 0], ["Br", "16l", 0.169, 0.669, 0.3538]], "relaxed_in": "r²SCAN+rVV10", "starting_structure": "a calculated one from the Alexandria database"}, "values": {"sites": {"Rb": {"Vzz_1e21_V_per_m2": -0.078, "asymmetry": 0.0, "isotope": "87Rb", "quadrupole_coupling_size_MHz": 0.252, "highest_NQR_line_MHz": 0.126}, "Tl": {"Vzz_1e21_V_per_m2": -9.08, "asymmetry": 0.47}, "Hg": {"Vzz_1e21_V_per_m2": -6.7, "asymmetry": 0.0, "Vzz_axis": "along c", "isotope": "201Hg", "quadrupole_coupling_size_MHz": 62.7, "highest_NQR_line_MHz": 31.4}, "Br1": {"Vzz_1e21_V_per_m2": -9.47, "asymmetry": 0.0, "isotope": "79Br", "quadrupole_coupling_size_MHz": 70.7, "highest_NQR_line_MHz": 35.4}, "Br2": {"Vzz_1e21_V_per_m2": 31.4, "asymmetry": 0.1, "isotope": "79Br", "quadrupole_coupling_size_MHz": 235, "highest_NQR_line_MHz": 117}}}, "ground_state": {"method": "r²SCAN+rVV10", "program": "dft", "energy_above_hull_meV_per_atom": 9, "magnetic_order": "none"}, "run_times": {"this_property": ["r²SCAN+rVV10 single point with electric field gradients (18 atoms, 75 k-points): 28 s on 4 vCPUs (Intel Xeon)."]}}